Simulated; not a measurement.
{"formula": "ZnGaAl14", "space_group": "Amm2", "property": "plasma frequency and Fermi velocity", "method": {"name": "r²SCAN", "program": "The DFT code and BoltzTraP2 26.3.1", "known_error": "In our tests on 28 metals, its plasma frequencies missed the measured ones by 13% in the median and were mostly too high, most of all in the magnets Fe and FeSn, at 1.7 and 2.6 times the measured."}, "notes": ["BoltzTraP2 interpolated the bands from 14028 irreducible k-points. The sums over the Fermi surface are at 300 K, without spin–orbit coupling. The plasma frequency is Drude's, unscreened. All electrons are taken to have one mean free path λ, which isn't calculated. Correlations that make electrons heavier are left out."], "structure": {"cell": {"a": 9.244, "b": 5.646, "c": 9.766}, "sites": [["Zn", "2a", 0, 0, 0], ["Ga", "2a", 0, 0, 0.4989], ["Al", "2b", 0.5, 0, 0.3335], ["Al", "2b", 0.5, 0, 0.8337], ["Al", "4c", 0.2485, 0, 0.1669], ["Al", "4c", 0.2503, 0, 0.6673], ["Al", "4d", 0, 0.2495, 0.7497], ["Al", "4e", 0.5, 0.2495, 0.0837], ["Al", "8f", 0.2493, 0.249, 0.9168]], "relaxed_in": "r²SCAN", "starting_structure": "a calculated one from the Alexandria database"}, "values": {"plasma_frequency_eV": 9.62, "rms_fermi_velocity_1e5_m_per_s": 12.9, "resistivity_times_mean_free_path_1e-16_ohm_m2": 7.15, "lowest_plasma_frequency_eV": 9.31, "highest_plasma_frequency_eV": 9.99, "resistivity_times_mean_free_path_along_best_axis_1e-16_ohm_m2": 6.95, "resistivity_times_mean_free_path_along_worst_axis_1e-16_ohm_m2": 7.44}, "ground_state": {"method": "r²SCAN", "program": "dft", "energy_above_hull_meV_per_atom": 34, "magnetic_order": "none"}, "notes_on_the_results": {"notes": ["The plasma frequency is 9.99 eV along a, 9.55 along c and 9.31 along b, with a root mean square of 9.62. On their own k-mesh, these sums have 0.34 states per eV and atom at the Fermi level.", "The resistivity times λ is 6.95 × 10⁻¹⁶ Ω m² along a, 7.09 along c and 7.44 along b, with a harmonic mean of 7.15."]}, "run_times": {"this_property": ["r²SCAN single point with band energies, 26 runs (16 atoms, 180 k-points): from 9 s (bands at 63 k-points) to 96 s (bands at 1,559 k-points) on 16 vCPUs (AMD EPYC), summing to 20 min.", "BoltzTraP2, band interpolation and Boltzmann transport, 5 runs (16 atoms): from 15 s (12 bands, 365 irreducible k-points) to 52 s (12 bands, 2,457 irreducible k-points) on 4 vCPUs (AMD EPYC), summing to 2.0 min.", "BoltzTraP2, band interpolation and Boltzmann transport, 2 runs (16 atoms, 12 bands): 3.0 min (6,720 irreducible k-points) and 13 min (14,028 irreducible k-points) on 32 vCPUs (Intel Xeon).", "Together these used 14 vCPU-hours."]}}